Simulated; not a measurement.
{"formula": "NiTiO3", "space_group": "R3c", "property": "shifts of the vibrations at Γ with pressure", "method": {"name": "harmonic modes at Γ, from force constants by displacements in r²SCAN+U, in cells with 2% less and more volume, with the shape and atoms relaxed, in the same magnetic order", "program": "The DFT code, with our own scripts for the modes and their slopes", "known_error": "We haven't tested a magnet's slopes against measurement, but in 14 insulators without moments, half of 62 measured slopes, all under 10 cm⁻¹ per GPa, were met within 0.4."}, "notes": ["A Grüneisen parameter is −d ln ν/d ln V, and a slope is that times the frequency over the bulk modulus, both at zero pressure and 0 K.", "Polar modes are taken at their transverse frequencies.", "In our tests, two codes' Grüneisen parameters differed by up to 0.15 for lines above 170 cm⁻¹, and mostly by up to 0.4 for those from 90 to 150, and none under 90 was compared.", "The remaining notes are on the crystal's structure and ground state.", "In our tests on oxides of divalent Mn or Ni, the gap in r²SCAN with a U was mostly too narrow, by up to 1.8 eV.", "r²SCAN+U can choose the wrong magnetic order, or give one to a crystal that really has none."], "caution": "The crystal's structure or ground state is in some doubt; see the notes after the results.", "values": {"highest_mode_slope_cm-1_per_GPa": 3.3, "highest_mode_gruneisen_parameter": 0.84, "least_gruneisen_parameter_of_modes_from_50_cm-1": 0.63, "modes": [{"frequency_cm-1": 199, "symmetry": "A2", "allowed_in": "neither Raman nor infrared", "gruneisen_parameter": 1.56, "slope_cm-1_per_GPa": 1.6, "kinetic_energy_and_motion": "Ni 82%, Ti 17%"}, {"frequency_cm-1": 218, "symmetry": "E", "allowed_in": "Raman and infrared", "gruneisen_parameter": 1.25, "slope_cm-1_per_GPa": 1.4, "kinetic_energy_and_motion": "Ni 74%, Ti 21%"}, {"frequency_cm-1": 238, "symmetry": "A1", "allowed_in": "Raman and infrared", "gruneisen_parameter": 0.63, "slope_cm-1_per_GPa": 0.8, "kinetic_energy_and_motion": "Ni 50%, Ti 45%"}, {"frequency_cm-1": 247, "symmetry": "E", "allowed_in": "Raman and infrared", "gruneisen_parameter": 1.31, "slope_cm-1_per_GPa": 1.6, "kinetic_energy_and_motion": "Ti 52%, Ni 34%"}, {"frequency_cm-1": 278, "symmetry": "E", "allowed_in": "Raman and infrared", "gruneisen_parameter": 1.09, "slope_cm-1_per_GPa": 1.5, "kinetic_energy_and_motion": "O 72%, Ni 25%"}, {"frequency_cm-1": 308, "symmetry": "E", "allowed_in": "Raman and infrared", "gruneisen_parameter": 2.41, "slope_cm-1_per_GPa": 3.7, "kinetic_energy_and_motion": "Ti 47%, O 42%; stretches Ti–O"}, {"frequency_cm-1": 310, "symmetry": "A1", "allowed_in": "Raman and infrared", "gruneisen_parameter": 0.76, "slope_cm-1_per_GPa": 1.2, "kinetic_energy_and_motion": "O 76%, Ti 18%; stretches Ti–O"}, {"frequency_cm-1": 341, "symmetry": "E", "allowed_in": "Raman and infrared", "gruneisen_parameter": 1.04, "slope_cm-1_per_GPa": 1.8, "kinetic_energy_and_motion": "O 88%"}, {"frequency_cm-1": 375, "symmetry": "A2", "allowed_in": "neither Raman nor infrared", "gruneisen_parameter": 0.65, "slope_cm-1_per_GPa": 1.2, "kinetic_energy_and_motion": "O 45%, Ti 42%"}, {"frequency_cm-1": 392, "symmetry": "E", "allowed_in": "Raman and infrared", "gruneisen_parameter": 2.15, "slope_cm-1_per_GPa": 4.3, "kinetic_energy_and_motion": "O 87%"}, {"frequency_cm-1": 408, "symmetry": "A2", "allowed_in": "neither Raman nor infrared", "gruneisen_parameter": 1.57, "slope_cm-1_per_GPa": 3.2, "kinetic_energy_and_motion": "O 58%, Ti 37%; stretches Ti–O"}, {"frequency_cm-1": 431, "symmetry": "E", "allowed_in": "Raman and infrared", "gruneisen_parameter": 1.14, "slope_cm-1_per_GPa": 2.5, "kinetic_energy_and_motion": "O 92%"}, {"frequency_cm-1": 442, "symmetry": "A1", "allowed_in": "Raman and infrared", "gruneisen_parameter": 2.1, "slope_cm-1_per_GPa": 4.7, "kinetic_energy_and_motion": "O 93%"}, {"frequency_cm-1": 536, "symmetry": "A2", "allowed_in": "neither Raman nor infrared", "gruneisen_parameter": 1.35, "slope_cm-1_per_GPa": 3.7, "kinetic_energy_and_motion": "O 100%"}, {"frequency_cm-1": 570, "symmetry": "E", "allowed_in": "Raman and infrared", "gruneisen_parameter": 1.5, "slope_cm-1_per_GPa": 4.3, "kinetic_energy_and_motion": "O 94%; stretches Ti–O"}, {"frequency_cm-1": 588, "symmetry": "A1", "allowed_in": "Raman and infrared", "gruneisen_parameter": 0.66, "slope_cm-1_per_GPa": 2.0, "kinetic_energy_and_motion": "O 95%; stretches Ti–O"}, {"frequency_cm-1": 609, "symmetry": "E", "allowed_in": "Raman and infrared", "gruneisen_parameter": 1.19, "slope_cm-1_per_GPa": 3.7, "kinetic_energy_and_motion": "O 76%, Ti 24%; stretches Ti–O"}, {"frequency_cm-1": 773, "symmetry": "A2", "allowed_in": "neither Raman nor infrared", "gruneisen_parameter": 0.84, "slope_cm-1_per_GPa": 3.3, "kinetic_energy_and_motion": "O 97%; stretches Ti–O"}], "bulk_modulus_GPa": 198, "percent_change_of_axes_for_1_percent_of_volume": {"a": 0.3, "c": 0.4}}, "structure": {"cell": {"a": 5.035, "c": 13.815}, "sites": [["Ni", "6a", 0, 0, 0], ["Ti", "6a", 0, 0, 0.2076], ["O", "18b", 0.0374, 0.3465, 0.2683]], "relaxed_in": "r²SCAN+U (U = 2.4 eV on Ni and 1.4 eV on Ti)", "starting_structure": "a calculated one from the Alexandria database"}, "ground_state": {"method": "r²SCAN+U", "program": "dft", "energy_above_hull_meV_per_atom": 10, "magnetic_order": "antiferromagnetic"}, "notes_on_the_results": {"notes": ["A separate calculation of its harmonic spectrum, by frozen waves, found no imaginary mode at its own wavevectors.", "The remaining notes are on the crystal's structure and ground state.", "The crystal lies 10 meV per atom above another structure of this formula, a measured one (COD 9007389) in space group R-3."]}, "run_times": {"this_property": ["r²SCAN+U relaxation in a fixed cell, 5 runs (10 atoms, 432 k-points, spin-polarised): from 16 s (3 steps) to 28 s (4 steps) on 16 vCPUs (AMD EPYC), summing to 1.8 min.", "r²SCAN+U finite-difference Γ-point phonons with their ground state, 3 runs (10 atoms, 108 k-points, spin-polarised): 94 s to 1.8 min each on 16 vCPUs (AMD EPYC), summing to 5.0 min.", "Together these used 1.8 vCPU-hours."]}}